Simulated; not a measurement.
{"material": "amorphous SiO₂/largely crystalline HfO₂ with an oxide layer of 50% Ba and 50% Tl", "family": "dipole layers between amorphous silica and largely crystalline hafnia", "design": {"dopant": "Tl", "codopant": "Ba", "share": 50}, "added_cations_1e14_per_cm2": {"Ba": 3.63, "Tl": 3.63}, "method": "Learned potentials made this structure. NEP89 quenched the two films, and PET-MAD relaxed them, and then, with every mass set to 25 u, melted the middle of the stack at 5000 K, held it at 3200 K for 4.5 ps, cooled it to 1400 K in 9 ps and then to 100 K, and relaxed it. r²SCAN at 500 eV (PAW, Γ point, dipole correction) then relaxed it for up to 12 steps, towards 0.12 eV/Å. Atoms tagged 0 stayed where the potentials put them, and those tagged 2 moved as one body. The undoped stacks' and crystalline oxides' values were calculated beforehand in the DFT code, with the same PAW files. A threshold shift is the vacuum step of a blank, which is the same stack with a layer of HfO₂, less this stack's.", "check_against_measurements": "This method missed its check: for six elements, differences between mean shifts were 0.32 V off, where 0.25 was allowed and predicting no change gives 0.44. That supports a large change's direction, and not its size. The other quantities are unchecked. No measured shift was compared for Ba. No measured shift was compared for Tl.", "limits": "There is no silicon channel, gate metal or fixed charge, and the layer was put at the interface by hand. The potentials have no explicit long-range electrostatics. PET-MAD's energies favour large dipoles more than r²SCAN's do, so it probably exaggerates differences between layers. The slab's free faces can set its gap. The melt's height is fixed by an assumed volume for each oxide, which the added thickness mostly repeats.", "note": "This is one small glass. Its step scatters from glass to glass by 0.6 to 1.2 V, depending on the layer, so only the mean of many is a prediction. A state's shares are as the DFT code divides it among the atoms, and another division would give other shares.", "zero_of_the_shifts": "The blank only adds HfO₂ to HfO₂, which should shift nothing, yet its vacuum step lies 0.26 ± 0.05 V from that of the stack with no layer, for an unknown cause. So the zero of these shifts is unsure by about that much, and those from the blank were mostly more negative than the measured ones.", "threshold_shift_of_all_cells_V": {"mean": -1.198, "standard_error": 0.087, "cells": 123, "mean_from_the_stack_with_no_layer": -0.944}, "r2SCAN": {"vacuum_step_hafnia_less_silica_eV": -1.088, "slab_gap_eV": 3.648, "highest_filled_state_shares": {"Si": 0.01, "O": 0.65, "Hf": 0.03, "Tl": 0.3, "Ba": 0.01}, "lowest_empty_state_shares": {"Si": 0.02, "O": 0.34, "Hf": 0.02, "Tl": 0.56, "Ba": 0.07}, "threshold_shift_V": -0.439, "largest_force_left_eV_per_angstrom": 0.482, "dopants": {"Ba": {"effective_coordination_number": 4.93, "oxygen_bond_angstrom": 2.63, "share_of_its_oxygens_on_Si": 0.47, "share_of_its_oxygens_on_Hf": 0.63}, "Tl": {"effective_coordination_number": 2.54, "oxygen_bond_angstrom": 2.575, "share_of_its_oxygens_on_Si": 0.56, "share_of_its_oxygens_on_Hf": 0.44}}, "Si_O_Si_bridges": 44, "oxygens_on_one_Si": 8, "O_O_bonds": 0}, "structure_from_the_learned_potentials": {"cell_angstrom": [10.5, 10.5, 30.0], "elements": "Si Si O O Si O Si O Si Si O O O O O O Si O O Si O O Si O O O O O Si O O O O Si O O Si Si O O Si O Si Si O O Si Si O O O O O O Si O O O O O O O Si O O Si O Si Si O O Si O O O Hf Hf O Hf Hf O Hf Hf O O O O O O Hf O O O O O O O O O Hf Hf O O O Hf Hf O O O Hf O O O O Hf O Hf O O Hf Hf O Hf Hf Hf Hf O O O O O Hf O Hf O O O O O Hf O O O Hf Tl Tl O Ba Ba Tl Tl O O O O Ba Ba O", "tags": "10101111000111100010000110110000000110011110001110101001110001100001000111221222111212212211122122212112111212222121112212112121112222112121112211111111111111", "positions_angstrom": [[3.134, 4.134, 11.964], [3.743, 7.962, 6.492], [9.782, 1.403, 15.208], [6.683, 7.696, 8.386], [8.424, 0.688, 14.554], [1.291, 7.97, 9.759], [6.667, 1.484, 10.716], [2.707, 5.626, 9.485], [7.82, 4.75, 7.544], [2.595, 2.684, 7.821], [5.491, 1.182, 6.658], [1.745, 4.968, 11.789], [3.862, 4.76, 13.266], [6.849, 2.855, 11.414], [5.306, 0.644, 11.191], [7.615, 5.301, 9.063], [2.109, 6.927, 8.801], [10.08, 1.79, 8.657], [6.281, 6.636, 10.855], [6.416, 6.373, 9.271], [4.412, 10.348, 8.62], [3.906, 3.559, 8.14], [4.159, 0.345, 7.084], [4.699, 8.712, 10.658], [7.904, 0.412, 10.906], [9.396, 4.462, 7.381], [2.781, 2.561, 12.249], [2.862, 0.123, 10.852], [6.806, 7.455, 6.775], [1.114, 6.364, 7.669], [6.284, 1.548, 9.154], [2.072, 2.208, 9.257], [2.573, 7.153, 5.639], [4.028, 4.717, 9.261], [5.128, 5.672, 8.608], [5.736, 5.693, 14.73], [10.15, 7.83, 9.897], [6.64, 1.864, 7.589], [7.368, 5.939, 6.519], [8.052, 10.27, 15.886], [0.14, 4.965, 11.297], [0.075, 3.792, 10.168], [8.314, 9.668, 11.834], [9.496, 8.738, 6.847], [3.752, 9.564, 6.191], [1.523, 3.654, 7.148], [2.072, 1.064, 11.938], [0.543, 2.296, 9.838], [4.221, 4.153, 10.754], [0.493, 5.216, 5.452], [6.962, 8.77, 12.166], [6.892, 3.44, 7.312], [9.846, 4.673, 12.633], [9.544, 8.254, 8.408], [1.056, 6.641, 6.077], [10.078, 6.309, 10.499], [9.448, 8.782, 11.036], [0.632, 1.424, 11.209], [3.296, 7.754, 8.056], [2.926, 1.389, 6.93], [8.011, 1.134, 7.191], [8.845, 10.164, 13.298], [4.391, 6.201, 14.027], [10.473, 7.84, 5.894], [5.292, 7.533, 6.159], [9.605, 1.288, 7.163], [10.063, 10.273, 6.782], [4.308, 10.242, 10.246], [0.107, 3.94, 6.444], [7.954, 8.522, 6.304], [10.096, 2.412, 6.055], [5.671, 7.91, 11.672], [0.596, 0.989, 18.531], [8.571, 2.196, 20.59], [1.863, 3.986, 22.732], [8.582, 0.484, 24.113], [7.103, 2.294, 19.18], [4.581, 7.49, 22.538], [3.336, 0.487, 24.123], [5.997, 2.236, 23.013], [5.813, 5.611, 20.954], [9.788, 0.367, 17.002], [1.973, 2.538, 18.566], [9.833, 3.989, 22.527], [7.281, 1.719, 14.151], [9.832, 0.488, 22.531], [4.632, 2.24, 24.489], [8.59, 0.33, 18.736], [4.582, 0.49, 22.535], [0.749, 5.737, 23.013], [5.763, 0.87, 18.721], [2.58, 7.484, 18.883], [5.823, 2.348, 20.908], [9.83, 7.488, 22.528], [1.862, 7.489, 22.733], [7.631, 5.988, 17.415], [9.88, 2.239, 24.487], [7.44, 9.238, 24.537], [7.439, 5.732, 24.542], [9.34, 4.995, 17.6], [5.996, 9.237, 23.015], [0.639, 2.208, 20.871], [5.923, 4.031, 18.892], [2.189, 2.237, 24.548], [9.694, 7.363, 20.298], [9.959, 0.594, 20.261], [3.246, 5.817, 20.763], [2.19, 9.237, 24.548], [0.032, 9.195, 20.681], [3.334, 7.487, 24.125], [7.111, 0.486, 22.722], [4.582, 3.994, 22.538], [1.862, 0.487, 22.735], [3.26, 9.64, 20.07], [0.749, 2.236, 23.017], [3.408, 2.188, 19.97], [6.818, 6.094, 19.26], [7.918, 7.778, 19.678], [9.881, 9.233, 24.488], [8.585, 7.483, 24.114], [9.811, 3.807, 20.509], [7.438, 2.234, 24.536], [4.618, 0.495, 20.403], [4.082, 7.798, 20.361], [0.748, 9.236, 23.016], [1.811, 5.791, 19.316], [7.112, 3.987, 22.723], [5.252, 7.278, 18.832], [10.071, 4.994, 15.862], [0.131, 9.221, 16.672], [7.108, 7.485, 22.729], [3.334, 3.986, 24.124], [9.88, 5.734, 24.484], [8.585, 3.984, 24.112], [2.472, 2.572, 16.735], [8.48, 3.178, 17.995], [4.631, 5.738, 24.499], [5.648, 9.249, 20.894], [2.188, 5.737, 24.544], [4.448, 4.078, 20.396], [0.488, 5.702, 20.928], [8.568, 5.258, 20.007], [4.633, 9.239, 24.494], [5.994, 5.734, 23.02], [9.411, 7.494, 15.262], [2.59, 8.97, 16.982], [4.758, 7.357, 12.878], [4.606, 4.321, 16.567], [0.927, 3.338, 14.532], [5.024, 0.731, 13.871], [1.713, 8.437, 13.366], [3.228, 6.681, 14.998], [0.508, 4.022, 18.805], [3.129, 4.377, 18.701], [10.437, 6.62, 18.561], [7.426, 4.288, 13.224], [6.669, 9.186, 17.793], [1.963, 0.366, 13.349]]}, "structure_after_r2SCAN": {"cell_angstrom": [10.5, 10.5, 30.0], "elements": "Si Si O O Si O Si O Si Si O O O O O O Si O O Si O O Si O O O O O Si O O O O Si O O Si Si O O Si O Si Si O O Si Si O O O O O O Si O O O O O O O Si O O Si O Si Si O O Si O O O Hf Hf O Hf Hf O Hf Hf O O O O O O Hf O O O O O O O O O Hf Hf O O O Hf Hf O O O Hf O O O O Hf O Hf O O Hf Hf O Hf Hf Hf Hf O O O O O Hf O Hf O O O O O Hf O O O Hf Tl Tl O Ba Ba Tl Tl O O O O Ba Ba O", "tags": "10101111000111100010000110110000000110011110001110101001110001100001000111221222111212212211122122212112111212222121112212112121112222112121112211111111111111", "positions_angstrom": [[3.11, 4.075, 11.952], [3.743, 7.962, 6.492], [9.779, 0.824, 15.322], [6.683, 7.696, 8.386], [8.441, 0.146, 14.621], [1.296, 7.977, 9.747], [6.664, 1.4, 10.718], [2.709, 5.625, 9.476], [7.82, 4.75, 7.544], [2.595, 2.684, 7.821], [5.491, 1.182, 6.658], [1.742, 4.925, 11.748], [3.834, 4.681, 13.256], [6.883, 2.695, 11.55], [5.303, 0.565, 11.174], [7.615, 5.301, 9.063], [2.109, 6.927, 8.801], [10.08, 1.79, 8.657], [6.273, 6.607, 10.847], [6.416, 6.373, 9.271], [4.412, 10.348, 8.62], [3.906, 3.559, 8.14], [4.159, 0.345, 7.084], [4.662, 8.645, 10.657], [7.892, 0.302, 10.866], [9.396, 4.462, 7.381], [2.727, 2.498, 12.215], [2.852, 0.057, 10.821], [6.806, 7.455, 6.775], [1.114, 6.364, 7.669], [6.284, 1.548, 9.154], [2.072, 2.208, 9.257], [2.573, 7.153, 5.639], [4.028, 4.717, 9.261], [5.128, 5.672, 8.608], [5.96, 5.478, 14.52], [10.164, 7.771, 9.858], [6.64, 1.864, 7.589], [7.368, 5.939, 6.519], [8.182, 9.474, 15.76], [0.128, 4.958, 11.327], [-0.001, 3.709, 10.284], [8.286, 9.543, 11.777], [9.496, 8.738, 6.847], [3.752, 9.564, 6.191], [1.523, 3.654, 7.148], [2.055, 1.005, 11.864], [0.537, 2.27, 9.842], [4.193, 4.103, 10.738], [0.493, 5.216, 5.452], [6.905, 8.732, 12.179], [6.892, 3.44, 7.312], [9.832, 4.845, 12.701], [9.544, 8.254, 8.408], [1.056, 6.641, 6.077], [10.136, 6.241, 10.41], [9.402, 8.652, 10.995], [0.606, 1.315, 11.154], [3.296, 7.754, 8.056], [2.926, 1.389, 6.93], [8.011, 1.134, 7.191], [8.961, 9.93, 13.204], [4.55, 6.028, 13.969], [10.473, 7.84, 5.894], [5.292, 7.533, 6.159], [9.605, 1.288, 7.163], [10.063, 10.273, 6.782], [4.302, 10.177, 10.234], [0.107, 3.94, 6.444], [7.954, 8.522, 6.304], [10.096, 2.412, 6.055], [5.639, 7.842, 11.672], [0.656, -0.025, 18.474], [8.475, 1.103, 20.461], [1.763, 2.997, 22.591], [8.482, -0.504, 23.973], [6.952, 1.398, 19.122], [4.481, 6.502, 22.398], [3.236, -0.502, 23.982], [5.896, 1.248, 22.872], [5.684, 4.695, 20.83], [10.0, -0.59, 16.846], [1.92, 1.591, 18.453], [9.733, 3.0, 22.387], [7.239, 1.166, 14.37], [9.732, -0.501, 22.391], [4.532, 1.252, 24.349], [8.791, -0.888, 18.525], [4.481, -0.498, 22.395], [0.649, 4.748, 22.873], [5.806, -0.145, 18.633], [2.662, 6.417, 18.587], [5.744, 1.376, 20.778], [9.73, 6.5, 22.388], [1.762, 6.5, 22.593], [7.491, 5.01, 17.397], [9.78, 1.251, 24.347], [7.34, 8.249, 24.397], [7.339, 4.744, 24.402], [9.292, 4.167, 17.506], [5.896, 8.248, 22.875], [0.554, 1.272, 20.72], [5.863, 3.119, 18.828], [2.089, 1.249, 24.408], [9.67, 6.393, 20.234], [9.947, -0.439, 20.119], [3.173, 4.856, 20.624], [2.09, 8.249, 24.407], [0.073, 8.196, 20.619], [3.234, 6.498, 23.984], [7.011, -0.502, 22.581], [4.482, 3.006, 22.397], [1.761, -0.501, 22.594], [3.205, 8.615, 19.917], [0.649, 1.248, 22.876], [3.383, 1.194, 19.836], [6.863, 5.212, 19.308], [7.916, 6.91, 19.596], [9.781, 8.245, 24.347], [8.485, 6.495, 23.974], [9.674, 2.757, 20.287], [7.338, 1.246, 24.396], [4.556, -0.523, 20.264], [4.057, 6.795, 20.199], [0.648, 8.248, 22.876], [1.759, 4.829, 19.171], [7.012, 2.998, 22.582], [5.286, 6.328, 18.67], [9.812, 4.117, 15.689], [0.498, 8.481, 16.106], [7.008, 6.496, 22.589], [3.234, 2.998, 23.984], [9.78, 4.746, 24.344], [8.484, 2.996, 23.972], [2.186, 1.523, 16.596], [8.555, 2.4, 18.261], [4.531, 4.749, 24.359], [5.582, 8.243, 20.754], [2.088, 4.749, 24.404], [4.352, 3.102, 20.256], [0.465, 4.735, 20.786], [8.567, 4.443, 20.079], [4.533, 8.251, 24.353], [5.894, 4.746, 22.88], [9.5, 6.51, 14.708], [2.862, 8.288, 16.904], [4.754, 7.267, 12.887], [4.682, 4.693, 16.726], [1.092, 2.568, 14.609], [5.033, 0.204, 13.906], [1.262, 8.582, 13.515], [3.592, 6.445, 15.19], [0.473, 3.114, 18.641], [3.083, 3.401, 18.568], [10.386, 5.719, 18.42], [7.644, 3.751, 13.544], [6.792, 8.237, 17.575], [1.855, 0.336, 13.289]]}, "run_times": ["melt and quench of 2 cells with the learned potential PET-MAD, 64 runs (158 atoms): 1,939 to 5,186 s each on 4 vCPUs (AMD EPYC, Intel Xeon).", "r²SCAN relaxation, 123 runs (158 atoms): 122 to 1,612 s each on 16 vCPUs (AMD EPYC, Intel Xeon).", "HSE06 single point, 4 runs (158 atoms): 371 to 1,193 s each on 16 vCPUs (AMD EPYC, Intel Xeon)."]}